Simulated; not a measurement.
{"step": "Ir(acac)2* → Ir(CH3C(O)CHC(CH2)O)(acac)* + H*", "abbreviations": {"acac": "acetylacetonate, C5H7O2"}, "face": "IrAl(110)", "about": "Part of a network of reactions for the thermal atomic layer deposition of IrAl on itself. The slab was cut from the crystal at rev-vdW-DF2's lattice (a = 3.006 Å), and is 6.5 Å thick, with its lowest 50% of atoms held and Al and Ir outermost. In rev-vdW-DF2 it had the lowest surface energy, by only 1 to 3%, of 8 endings of 5 low-index faces that aren't polar, each in its smallest cell, at chemical potentials midway between those of the film's equilibria with its two neighbouring solids. In rev-vdW-DF2's tests of this slab with Cl, CO and an adatom, a finer k-mesh than the energies' moved an energy of adsorption by up to 0.04 eV (2.2%), a wider cell (where the site was the same) by 0.02 eV (1.0%), and more held layers by 0.08 eV (4.1%), where the percentages are of those energies' mean size.", "method": "Plane-wave PAW DFT in our DFT code. rev-vdW-DF2 made the structures and vibrations, from starts that learned potentials proposed, and r²SCAN+rVV10, optB88-vdW and RPBE are single points on those structures. optB88-vdW is close kin to rev-vdW-DF2, so their agreement shows little, and RPBE has no dispersion, so it binds large fragments too weakly. A star marks what is adsorbed. Each fragment is alone in its cell on a clean face, where a film that grows is crowded and rough. Energies are electronic, with no zero-point energy unless they say so. The slab is Al56Ir56, with its lowest 56 atoms held, in a cell of 1.79 nm² by 25 Å, with a dipole correction. Its k-mesh is 2×2 shifted for structures and 2×2 shifted for energies, which are extrapolated from a Gaussian smearing of 0.2 eV. Each energy had a search for lower electronic states. rev-vdW-DF2's also tested for a magnet, and the other methods have spin only where it found one. Wavenumbers are with the slab held still, so by the reduced mass the stretch of a bond to one of its atoms is too low, by up to about half where that atom is much the lighter. Reactants and products are each at their lowest found, and apart, from runs that aren't among those timed here. Atoms count as bonded within 1.22 times the sum of their covalent radii plus 0.1 Å, and hollows of different stacking aren't told apart.", "search": "The learned potential PET-MAD began 18 scans and 40 guesses with the bonds half made, and refined the lowest, which it also tried at 24 other places. Another learned potential climbed from 32 copies of the lowest tops. A second search began from a low pose of Ir(acac)2* that DFT had relaxed. DFT tried 6 of the lowest paths, and a lower one may exist. Moves between sites and conformers are taken to be faster than the step. One calculator jumped between all these structures, which is the likely cause of any warning on its trajectory's energy.", "known_errors": ["Against 15 barriers of small molecules on Ru, Rh, Ir and NiAl, derived from measurements (three are those of functionals that match molecular beams, one of them RPBE), the mean absolute error was 0.41 eV (46% of the mean size) in rev-vdW-DF2, 0.50 (55%) in r²SCAN+rVV10, 0.35 (39%) in optB88-vdW and 0.16 (18%) in RPBE. On average rev-vdW-DF2 put the 7 from the gas 0.56 eV (77%) too low, the 5 splittings on the surface 0.29 eV (31%) too low and the 3 recombinations 0.28 eV (22%) too high. In rev-vdW-DF2, 29 differences between them of over 0.2 eV (0.87 on average) were 58% off, and 86% had the right sign. So rev-vdW-DF2 missed our pass mark (0.2 eV and 25%, with differences under 50% off and 85% right in sign). RPBE met it. Trends between faces are barely tested. No measured case had a halogen, a precursor or a large ligand, or was on Mo or a silicide.", "In all 26 whole reactions that were checked against tabulated enthalpies (of metal halides, carbonyls and RuO₄), all four methods put the way from the gaseous precursor to the film too far uphill, by a mean 1.6 to 1.9 eV a molecule (47% to 57% of the mean size). Their spread doesn't show this error, and how it's shared among the steps is unknown.", "A random 162 steps were searched again on PET-MAD alone, about three times as hard and from another seed. In rev-vdW-DF2 its top was over 0.1 eV lower (about 14% of a typical barrier) in 24, and that much higher in 11. Only 10 of the lower ones were converged saddles that lead to the products, and those were at most 0.5 eV lower.", "As a test of the program alone, VASP made r²SCAN+rVV10 single points on the same structures for 1099 steps of smaller fragments without spin. Its barriers differed from our DFT code's by a mean 0.004 eV (0.6% of their mean size), and by at most 0.03."], "outcome": "The top is a saddle that was converged on DFT's forces, with a negative curvature along its mode. DFT relaxations from its two sides gave the structures before and after it. Those could stop at 0.05 eV/Å, so either may be a shelf and no true minimum.", "top_above_the_reactants_eV": {"rev-vdW-DF2": 0.42, "r²SCAN+rVV10": 0.43, "optB88-vdW": 0.44, "RPBE": 0.5, "range": "0.08 eV, 18% of their mean size (0.02 eV without RPBE)"}, "reaction_energy_eV": {"rev-vdW-DF2": -0.57, "r²SCAN+rVV10": -0.71, "optB88-vdW": -0.54, "RPBE": -1.01, "range": "0.47 eV, 66% of their mean size (0.17 eV without RPBE)", "signs": "agree"}, "rates": {"about": "By transition-state theory, at kT/h over the highest in free energy of the top and the two sides, with no tunnelling, diffusion or count of equivalent paths. Where two fragments meet, a constant is per site, and is to be multiplied by both coverages. The adsorbate's atoms vibrate harmonically on a rigid slab, with imaginary modes and those under 50 cm⁻¹ raised to that, which understates the entropy of what is loosely bound.", "°C": [200, 300, 400], "forward": {"rev-vdW-DF2_zero_point_change_to_the_top_eV": -0.16, "rev-vdW-DF2_prefactor_over_the_top_at_300_°C_per_s": "2.2e+12", "log10_rate_constant_per_s": {"rev-vdW-DF2": [9.6, 10.1, 10.5], "r²SCAN+rVV10": [9.5, 10.0, 10.4], "optB88-vdW": [9.3, 9.9, 10.3], "RPBE": [8.7, 9.4, 9.8], "range": [0.9, 0.7, 0.7], "range_without_RPBE": [0.3, 0.2, 0.2]}}, "backward": {"rev-vdW-DF2_zero_point_change_to_the_top_eV": -0.08, "rev-vdW-DF2_prefactor_over_the_top_at_300_°C_per_s": "9.5e+10", "log10_rate_constant_per_s": {"rev-vdW-DF2": [1.3, 3.0, 4.1], "r²SCAN+rVV10": [-0.3, 1.6, 3.0], "optB88-vdW": [1.4, 3.1, 4.2], "RPBE": [-4.3, -1.7, 0.2], "range": [5.7, 4.8, 4.0], "range_without_RPBE": [1.7, 1.5, 1.2]}}}, "in_rev-vdW-DF2": {"apart": {"Ir(acac)2*": "Ir to 1 Ir; O to 1 Al (×3); C to 1 Ir (×3); C to 1 Al and 1 Ir", "Ir(CH3C(O)CHC(CH2)O)(acac)*": "Ir to 2 Al and 2 Ir; C to 1 Ir (×3); C to 1 Al; O to 1 Al (×3)", "H*": "H to 1 Ir"}, "along_the_path": {"before": {"eV_against_the_top_on_the_structures_mesh": -0.41, "parting_C25–H26_Å": 1.1, "bonded": "Ir to 1 Ir; O to 1 Al (×3); C to 1 Ir (×3); C to 1 Al and 1 Ir"}, "top": {"eV_against_the_top_on_the_structures_mesh": 0.0, "parting_C25–H26_Å": 1.49, "bonded": "Ir to 1 Al and 1 Ir; O to 1 Al (×3); C to 1 Ir (×3); H to 1 Ir"}, "after": {"eV_against_the_top_on_the_structures_mesh": -0.39, "parting_C25–H26_Å": 2.72, "bonded": "Ir to 1 Al and 1 Ir; O to 1 Al (×3); C to 1 Ir (×3); H to 1 Ir"}}, "at_the_top": {"bonds_to_the_slab_Å": {"Ir1–Ir(s)": [2.52], "Ir1–Al(s)": [3.09], "O7–Al(s)": [1.78], "C8–Ir(s)": [2.21], "C10–Ir(s)": [2.29], "O15–Al(s)": [1.93], "C22–Ir(s)": [2.32], "H26–Ir(s)": [1.82], "O29–Al(s)": [1.94]}, "own_bonds_Å": {"Ir1–C6": 2.04, "C2–C6": 1.54, "C6–O7": 1.4, "C6–C8": 1.53, "C8–C10": 1.42, "C10–C11": 1.51, "Ir1–O15": 2.05, "C10–O15": 1.43, "C16–C20": 1.5, "Ir1–O21": 2.0, "C20–O21": 1.29, "C20–C22": 1.45, "C22–C24": 1.46, "C24–C25": 1.4, "Ir1–O29": 2.26, "C24–O29": 1.34}, "bader_charge_e": -1.95, "bader_charges_e": {"Ir1": 0.73, "C2": 0.01, "C6": 0.46, "O7": -1.28, "C8": -0.1, "C10": 0.3, "C11": -0.0, "O15": -1.16, "C16": 0.01, "C20": 0.72, "O21": -1.08, "C22": -0.12, "C24": 0.58, "C25": -0.09, "O29": -1.27}, "work_function_eV": {"clean": 5.18, "with_it": 4.49}, "d_band_centre_of_the_bonded_atoms_when_clean_eV": -1.7, "largest_move_of_a_slab_atom_Å": 0.24, "wavenumbers_cm-1": "813i 65 69 92 111 119 138 169 188 193 198 203 229 235 242 256 257 261 283 293 317 331 336 353 360 405 442 455 503 508 547 551 582 593 617 633 642 676 790 841 844 871 911 931 949 963 973 980 990 997 1008 1011 1020 1044 1073 1099 1115 1176 1199 1285 1303 1328 1346 1346 1380 1385 1409 1411 1416 1418 1430 1436 1441 1489 2910 2911 2924 2962 2971 2974 2989 3010 3015 3016 3025 3038 3129", "structure_Å": "Ir1 0.00 0.00 2.27; C2 2.16 -0.41 4.11; H3 3.24 -0.49 4.35; H4 1.66 -1.33 4.46; H5 1.75 0.46 4.64; C6 2.00 -0.30 2.58; O7 2.55 -1.43 1.98; C8 2.71 0.96 2.09; H9 3.73 1.08 2.47; C10 1.94 2.15 2.00; C11 2.34 3.41 2.73; H12 1.81 4.30 2.37; H13 3.43 3.58 2.65; H14 2.08 3.27 3.79; O15 0.52 1.97 2.06; C16 -1.65 -3.88 3.10; H17 -2.55 -4.42 2.77; H18 -1.67 -3.81 4.21; H19 -0.75 -4.45 2.82; C20 -1.59 -2.48 2.57; O21 -0.46 -1.89 2.74; C22 -2.83 -1.83 2.17; H23 -3.69 -2.47 2.40; C24 -3.09 -0.43 2.48; C25 -4.36 0.07 2.81; H26 -4.70 0.56 1.44; H27 -5.15 -0.63 3.09; H28 -4.40 1.07 3.23; O29 -2.20 0.50 2.10; Al(s) 0.05 2.31 0.22; Ir(s) 0.10 -0.37 -0.22; Al(s) 2.60 -1.32 0.20; Ir(s) 2.57 1.42 -0.07; Ir(s) -2.41 -2.14 -0.09; Ir(s) -4.84 1.34 -0.20; Al(s) -2.33 0.58 0.17"}}, "notes": ["Whatever has over nine atoms other than H is in a wider cell than the rest. Each energy is taken against its own cell's clean slab."], "run_times": ["a search for a fragment's poses with the learned potential PET-MAD (141 atoms): 1,401 s on 16 vCPUs (AMD EPYC).", "a search for a step's saddles with the learned potential PET-MAD, 2 runs (141 atoms): 1,124 to 2,016 s each on 16 vCPUs (AMD EPYC, Intel Xeon).", "rev-vdW-DF2 search for a saddle and its ends in our DFT code, with the learned potential PET-MAD choosing the steps, 3 runs (141 atoms): 1,321 to 3,245 s each on 16 vCPUs (AMD EPYC, Intel Xeon).", "rev-vdW-DF2 relaxation of a slab in our DFT code (112 atoms): 81 s on 16 vCPUs (AMD EPYC).", "rev-vdW-DF2 single point on a slab in our DFT code, with a search for lower electronic states, 3 runs (112 to 141 atoms): 57 to 543 s each on 16 vCPUs (AMD EPYC).", "r²SCAN+rVV10 single point on a slab in our DFT code, with a search for lower electronic states, 2 runs (112 to 141 atoms): 245 to 262 s each on 16 vCPUs (AMD EPYC).", "optB88-vdW single point on a slab in our DFT code, with a search for lower electronic states, 2 runs (112 to 141 atoms): 57 to 75 s each on 16 vCPUs (AMD EPYC).", "RPBE single point on a slab in our DFT code, with a search for lower electronic states, 2 runs (112 to 141 atoms): 50 to 75 s each on 16 vCPUs (AMD EPYC).", "searches for saddles and their ends with a learned potential, and not DFT (141 atoms): 23 s on one shared H100.", "rev-vdW-DF2 force constants of an adsorbate by finite differences in our DFT code, 5 runs (141 atoms): 1,080 to 2,572 s each on 16 vCPUs (AMD EPYC, Intel Xeon)."]}